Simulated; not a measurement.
{"formula": "Sr3YCoO6", "space_group": "R-3c", "property": "orbital make-up of the electronic states", "method": {"name": "r²SCAN+U (U = 2.3 eV on Co), with Löwdin's projections of the states", "program": "our DFT code", "known_error": "In our tests on eleven compounds of Cr to Ni, VASP's U, which acts on other orbitals than our DFT code's, gave the d states 1 to 9 points more of the valence edge, in one made the lowest empty state another band's, and moved the d states' centre up by up to 0.4 eV and the anion's p down by up to 0.6 in the five where those were compared, while another choice of orbitals often changes a share by 10 to 60% of itself."}, "notes": ["Our DFT code projects the states on free atoms' orbitals, made orthogonal by Löwdin's method, and our own script averages over energy, so counts and shares are approximate.", "A shell's centre is the mean energy of the middle 80% of its filled states, over all its element's atoms, and its marks are the means around their 10% and 90% points. Its count includes its share of the bonds, so a formally empty shell has one too.", "What a shell has below the lowest energy that is counted, as in the 2s bands of N, O and F, is left out, so its count can be short.", "Energies are from the valence-band top, and states are counted down to −12 eV. A shell may have gaps between its marks, so its centre is a mean and needn't be a level. Weight in a distant band can pull a mark far out, and the centre too.", "The U lowers the filled states of the shell that it acts on and raises the empty ones, so these figures depend on its size.", "The shares of the highest filled and the lowest empty state are means over any states that are degenerate with them. Those within 0.3 eV can differ, since a flatter band nearby can outweigh that state.", "The rest of the states lies in shells that aren't named, such as most elements' outer s, or in no orbital, as between the atoms. Most metals' empty p shells aren't projected on, so their neighbours' counts and shares take in part of that weight.", "The empty d shell of Sr is projected on for the shares, and not for the counts.", "The d shells of Sr and Y are wide enough to take in part of the neighbours' states, so their weight in the filled states can be too high.", "The remaining notes are on the crystal's structure and ground state.", "In a compound of low-spin Fe, Co or Ni without moments, the gap in r²SCAN+U can be too wide as well as too narrow."], "structure": {"cell": {"a": 9.689, "c": 11.137}, "sites": [["Sr", "18e", 0.3689, 0, 0.25], ["Y", "6a", 0, 0, 0.25], ["Co", "6b", 0, 0, 0], ["O", "36f", 0.0214, 0.1736, 0.393]], "relaxed_in": "r²SCAN+U (U = 2.3 eV on Co)", "starting_structure": "a guess, made by putting other elements into another crystal's structure, and relaxing or resizing it with learned potentials"}, "values": {"filled_shells": {"Y 4d": {"electrons_per_atom": 1.3, "centre_eV": -2.46, "lower_mark_eV": -4.0, "upper_mark_eV": -1.0}, "Co 3d": {"electrons_per_atom": 7.2, "centre_eV": -1.99, "lower_mark_eV": -3.7, "upper_mark_eV": -0.3}, "O 2p": {"electrons_per_atom": 5.2, "centre_eV": -1.92, "lower_mark_eV": -3.6, "upper_mark_eV": -0.5}}, "shares_within_0.3_eV_of_the_valence_band_top_percent": {"O 2p": 55, "Co 3d": 40, "Sr 4d": 2, "Y 4d": 1, "the rest": 2}, "shares_within_0.3_eV_of_the_conduction_band_bottom_percent": {"Co 3d": 63, "O 2p": 27, "Sr 4d": 4, "Y 4d": 1, "the rest": 5}, "shares_of_the_highest_filled_state_percent": {"O 2p": 61, "Co 3d": 35, "Sr 4d": 1, "the rest": 2}, "shares_of_the_lowest_empty_state_percent": {"Co 3d": 63, "O 2p": 22, "Sr 4d": 7, "Y 4d": 2, "the rest": 5}}, "ground_state": {"method": "r²SCAN+U", "program": "our DFT code", "energy_above_hull_meV_per_atom": 0, "magnetic_order": "none"}, "run_times": {"this_property": ["Our DFT code, r²SCAN+U single point with density of states, 2 runs (22 atoms, 4×4×4 k-mesh, 9×9×9 k-mesh for the density of states): 27 to 30 s each on 16 vCPUs (AMD EPYC).", "Of these, the runs added for the analysis of the shells (methods run: r²SCAN+U) used 8.0 vCPU-minutes.", "Of these, the runs added for the analysis of the band edges (methods run: r²SCAN+U) used 7.2 vCPU-minutes.", "A calculation may also rest on runs that weren't added for it."]}}